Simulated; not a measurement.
{"formula": "AgAl2O2(PO4)", "space_group": "C2/c", "property": "spin–orbit splittings at the band edges", "method": {"name": "r²SCAN with spin–orbit coupling", "program": "dft", "known_error": "In our tests on 11 semiconductors with no atom heavier than tellurium, r²SCAN's split-off energies were typically 5% under the measured ones (in Carrier and Wei, arXiv:cond-mat/0403409), while its gaps are usually too narrow, and its spin splittings have had only one test against measurement (Sakano et al., arXiv:1205.3005)."}, "notes": ["The bands, and so the gap, were made self-consistent with spin–orbit coupling, with no atom moved.", "The crystal has an inversion, which with time reversal keeps every level twofold, so no band's spins are split.", "Coordinates of k are in the reciprocal axes of the conventional cell.", "The remaining notes are on the crystal's structure and ground state.", "r²SCAN puts Cu's and Ag's filled d levels too high, so such a compound's gap is typically 0.8 to 1.5 eV too narrow, and can close."], "structure": {"cell": {"a": 8.446, "b": 10.859, "c": 5.694, "beta": 113.92}, "sites": [["Ag", "4e", 0, 0.1016, 0.25], ["Al", "8f", 0.1278, 0.4224, 0.1531], ["P", "4e", 0, 0.8032, 0.25], ["O", "8f", 0.0831, 0.2733, 0.9942], ["O", "8f", 0.1242, 0.4486, 0.4607], ["O", "8f", 0.1344, 0.1106, 0.7147]], "relaxed_in": "r²SCAN", "starting_structure": "a calculated one from the Alexandria database"}, "values": {"r²SCAN_gap_without_the_coupling_eV": 3.29, "r²SCAN_gap_with_the_coupling_eV": 3.25, "valence_top_at": "zone-boundary point k = (0, 1, 0)", "conduction_bottom_at": "Γ", "valence_spin_splitting_meV": 0, "valence_spin_splitting_coefficient_α_eV_Å": 0, "conduction_spin_splitting_meV": 0, "conduction_spin_splitting_coefficient_α_eV_Å": 0}, "ground_state": {"method": "r²SCAN", "program": "dft", "energy_above_hull_meV_per_atom": 78, "magnetic_order": "none"}, "notes_on_the_results": {"notes": ["Without the coupling, neither edge is a threefold level that lies clear of the other bands, so no split-off energy is given."]}, "run_times": {"this_property": ["r²SCAN+SOC single point with band energies (20 atoms, 36 k-points, with a search for the band edges over many further k-points): 14 s on 16 vCPUs (AMD EPYC)."]}}